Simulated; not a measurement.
{"formula": "Cr3NiSb4", "space_group": "P-3m1", "property": "Mössbauer parameters", "of": {"nucleus": "121Sb"}, "method": {"name": "r²SCAN", "program": "dft", "known_error": "In our tests its isomer shifts missed 16 measured ones by 0.5 mm/s on average, and its quadrupole couplings missed 83 measured ones of various elements, three of them Sb's, by 10% in the median."}, "notes": ["The parameters are for atoms at rest. Velocities are for the γ ray of 37.13 keV. The coupling is eQVzz, for the ground level's tabulated quadrupole moment Q of −543 mb (Stone, IAEA, INDC(NDS)-0833, 2021). A site's number counts its element's sites in the structure's order.", "The hyperfine field rests on the calculated magnetic order, leaves out its orbital and dipolar parts, and isn't given as a value. At Sb in Pd₂MnSb it was 15% too large (Phys. Rev. C 13, OSTI 7362589).", "The isomer shift is against InSb, from the density at the nucleus by a straight line that is fitted to the measured shifts of 16 sites. In our tests that line put InSb itself at +0.47 mm/s, and not at zero. How well it ranks similar crystals hasn't been tested.", "Spin–orbit coupling is left out, which can move the gradients at and beside Sb. In our tests it moved some heavy elements' by next to nothing, and Bi's in Bi₂Se₃ by over half.", "The gradients are those of the magnetic state, whose order, uneven filling of the orbitals or slight distortion can give a site a gradient or an asymmetry that the structure's symmetry forbids.", "The remaining notes are on the crystal's structure and ground state.", "r²SCAN puts the magnetic metals Cr, Fe and Co too low in energy beside many of their compounds, so one that has been made can seem unstable, most of all where that element is among its competing phases.", "r²SCAN can give a metal moments that are too large, or that the real one lacks, and can choose the wrong order.", "r²SCAN's large moments on Cr made several metals' volumes over 5% too large in our tests."], "values": {"sites": {"Sb1": {"isomer_shift_mm_per_s": 1.0, "quadrupole_coupling_mm_per_s": -3.2, "Vzz_1e21_V_per_m2": 7.3, "asymmetry": 0, "Vzz_axis": "along c", "contact_hyperfine_field_T": null}, "Sb2": {"isomer_shift_mm_per_s": 0.35, "quadrupole_coupling_mm_per_s": -2.83, "Vzz_1e21_V_per_m2": 6.45, "asymmetry": 0, "Vzz_axis": "along c", "contact_hyperfine_field_T": null}}, "mean_isomer_shift_mm_per_s": 0.68}, "structure": {"cell": {"a": 4.108, "c": 10.985}, "sites": [["Cr", "1a", 0, 0, 0], ["Cr", "2c", 0, 0, 0.254], ["Ni", "1b", 0, 0, 0.5], ["Sb", "2d", "1/3", "2/3", 0.1265], ["Sb", "2d", "1/3", "2/3", 0.6109]], "relaxed_in": "r²SCAN", "starting_structure": "a calculated one from the Materials Project"}, "ground_state": {"method": "r²SCAN", "program": "dft", "energy_above_hull_meV_per_atom": 23, "magnetic_order": "ferrimagnetic"}, "notes_on_the_results": {"notes": ["At Sb1 the calculation gives a contact hyperfine field of +1.4 T, counted as positive along the crystal's net spin moment.", "At Sb2 the calculation gives a contact hyperfine field of +11.8 T, counted as positive along the crystal's net spin moment.", "By Löwdin's projections, Sb1's valence shell holds 1.61 s and 3.74 p electrons, of which the p orbital along the axis of Vzz holds 1.21 electrons, and the two across it 1.26 each on average; Sb2's valence shell holds 1.69 s and 3.58 p electrons, of which the p orbital along the axis of Vzz holds 1.15 electrons, and the two across it 1.22 each on average. These counts move charge from anions to cations, so they compare only between sites with like neighbours, and to about 0.03 electron. In our tests an imbalance of under 0.2 electron followed the gradient poorly. In a few test crystals an s electron was worth about −19 mm/s of shift, and a p electron +1."]}, "run_times": {"this_property": ["r²SCAN single point with electric field gradients, 2 runs (8 atoms, spin-polarised): 66 s (1,458 k-points) and 2.4 min (3,087 k-points) on 16 vCPUs (Intel Xeon).", "r²SCAN single point (8 atoms, 576 k-points, spin-polarised): 13 s on 16 vCPUs (AMD EPYC).", "Together these used 60 vCPU-minutes."]}}